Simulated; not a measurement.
{"formula": "MgSe", "space_group": "P6_3mc", "property": "point defect", "of": {"defect": "O on Se's site"}, "method": {"name": "r²SCAN+rVV10 supercell at one k-point, searched from several starting structures in PBEsol, corrected for its size, and set against HSE06's band edges", "program": "VASP 6.6.1, with our DFT code for the band edges and the permittivity, and pydefect 0.10.1 for the correction", "known_error": "This sort of defect wasn't checked systematically, but donors' levels deeper than 0.1 eV were 0.4 eV from measured ones on average, and anion vacancies' 0.6 eV; formation energies were 0.5 eV off for Schottky and Frenkel pairs, nearly all in halides, and a like calculation of neutral oxygen vacancies was 0.8 eV off."}, "notes": ["Charges from +2 to −2 were calculated, in a supercell of 48 atoms whose images lie 10.8 Å apart. There, at one mean-value k-point, away from Γ, VASP relaxed twelve defect structures with PBEsol, and then, with r²SCAN+rVV10, the best at each charge that the defect held. A relaxation stops, often at its first step in the second functional, once it is predicted to gain under 4 meV more in the first or 8 meV in the second, and that gain is counted. One that runs out of steps may have up to 50 meV left. The size correction (after Kumagai and Oba) uses a static permittivity of 6.5 to 7.0 by axis.", "An electron that might trap itself beside it wasn't sought. Only the nearest neighbours are listed, so longer bonds may be left out.", "The remaining notes are on the crystal's structure and ground state.", "A real form can lie above another if it is made at high pressure or temperature. DFT can also misrank two forms, as r²SCAN puts rutile above anatase, and hcp Co above bcc.", "The gap in r²SCAN+rVV10 is typically 20 to 30% too narrow, by our tests."], "caution": "Some of these results are doubtful; see the notes after them.", "values": {"stable_charges": null, "transition_levels": null, "formation_energy_with_fermi_level_at_valence_band_top_eV": null, "formation_energy_with_fermi_level_in_mid_gap_eV": null}, "structure": {"cell": {"a": 4.208, "c": 6.791}, "sites": [["Mg", "2b", "1/3", "2/3", 0], ["Se", "2b", "1/3", "2/3", 0.3787]], "relaxed_in": "r²SCAN+rVV10", "starting_structure": "a calculated one from the Materials Project"}, "ground_state": {"method": "r²SCAN+rVV10", "program": "our DFT code", "energy_above_hull_meV_per_atom": 19, "magnetic_order": "none"}, "notes_on_the_results": {"notes": ["The band edges are HSE06's, by our DFT code, 3.7 eV apart. Aligned by the mean electrostatic potential, HSE06's valence-band top lies 0.33 eV below r²SCAN+rVV10's, and its conduction-band bottom 0.03 eV above r²SCAN+rVV10's, whose gap is 3.32 eV with the supercell's settings. Unless it is said below, a deep level stays put while those edges move, so its depth changes by that edge's shift.", "The defect's levels aren't settled, since at a charge of +2 the whole cell rearranged. Started from the same rearrangement, the perfect supercell gains nothing that matters in PBEsol, so the rearrangement is the defect's own, and reaches too far for this cell.", "The study goes on without counting those runs of the defect, so none of the numbers below is settled. That leaves no calculated state at a charge of +2, though one there may be stable. It may lie far lower, so any formation energy below may be far too high, and any charge beyond those that were calculated is a guess. As the Fermi level rises through the gap, the defect's charge goes from +1 to 0. (+1/0) lies 0.36 eV above the valence-band top and 3.32 eV below the conduction-band bottom: its hole traps itself on a single Se (one with 4 Mg neighbours). That comes from the closed shell's own orbital, counted from the band edge, which avoids the self-interaction that spreads such a carrier. This level moves with that edge, so HSE06's shift is no part of its depth. This study doesn't try the perfect crystal, which may trap a hole as deeply by itself.", "At a charge of 0, it has 4 Mg at 2.09 Å, where Se had 4 Mg at 2.57 Å. At a charge of +1 the defect has the trapped hole. 78% of its orbital is on one Se, with 10% on another Se nearby. The first Se's 4 bonds to Mg, of 2.57 to 2.64 Å, lengthen by between 0.02 and 1.41 Å. The Se moves 0.54 Å relative to those neighbours.", "Formation energy, not settled: 1.42 eV with the Fermi level in mid-gap (1.06 eV at the valence-band top and 1.42 eV at the conduction-band bottom), under the conditions of growth that favour the defect most, with chemical potentials, counted from the elements at 0 K, of −3.25 eV for O and −0.10 eV for Se, in equilibrium with solid MgO from the Materials Project.", "At a charge of +1 the defect can capture an electron from the conduction-band bottom, which frees 3.32 eV. Its luminescence isn't settled, since its levels aren't, so these numbers are only for information. The atoms then move, by 7.0 amu^½ Å in mass-weighted distance, and give 1.32 eV to phonons, so the emission peaks at 2.00 eV. Of that relaxation, 0.14 eV is the correction for the cell's size, mostly for the ions' polarisation beyond it. The motion and its forces are only those within the cell. By the forces that set off that motion, the phonons' mean energy is 18 meV, and so the Huang–Rhys factor is 75. That makes the band 0.36 eV wide at half its height in the cold, and 0.63 eV at 300 K. The two states' parabolas cross 0.76 eV up, which is the classical barrier to capture without light. Any error in HSE06's gap passes into these energies.", "At a charge of +2 at least one starting structure didn't settle, or rearranged the whole cell, and is left out.", "These further numbers aren't settled. A state at a charge of +2 isn't counted, since the whole cell rearranged. If it is counted, then by r²SCAN+rVV10's own states, at +2, 0, −1 and −2, without the trapped one, the uncounted state at a charge of +2 misses being stable by 1.06 eV.", "The remaining notes are on the crystal's structure and ground state.", "The crystal lies 19 meV per atom above another structure of this formula, a measured one (COD 9008673) in space group Fm-3m."]}, "run_times": {"this_property": ["Our DFT code, r²SCAN single point, 2 runs (4 atoms): 3 s (144 k-points) and 4 s (486 k-points) on 4 vCPUs (AMD EPYC).", "Our DFT code, r²SCAN single point with band energies, 3 runs (4 atoms): from 2 s (144 k-points, bands at 3 k-points) to 5 s (144 k-points, bands at 64 k-points) on 4 vCPUs (AMD EPYC), summing to 10 s.", "Our DFT code, HSE06 single point with band energies (4 atoms, 75 k-points, bands at 1 k-point): 11 s on 16 vCPUs (Intel Xeon).", "Our DFT code, r²SCAN DFPT Γ-point phonons, permittivity and Born charges with their ground state (4 atoms, 144 k-points, 144-point k-mesh for the field's response in a reduced basis): 48 s on 4 vCPUs (AMD EPYC).", "pydefect, finite-size charge corrections, 19 runs: 2 to 3 s each on 4 vCPUs (Intel Xeon), summing to 39 s.", "Its runs, timed or not, include those on the perfect crystal, and any on an element, but not those behind its hull of competing phases."]}}